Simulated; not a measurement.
{"formula": "Y6Zn23P", "space_group": "Fm-3m", "property": "optical response and colour of a metal", "method": {"name": "r²SCAN", "program": "dft", "known_error": "In our tests on 21 metals, its reflectance near 633 nm missed the measured one by 4 percentage points in the median, but by 19 to 28 in copper, TiN and AuAl₂, and in an earlier test by 38 in VN."}, "notes": ["The spectrum is that of independent particles, without local fields or spin–orbit coupling. The free electrons' damping isn't calculated, but taken as 0.1 eV. The transitions between bands are smeared by 0.1 eV, and their lifetimes, which would smooth peaks and dips, are left out.", "A reflectance is a flat surface's at normal incidence, and the colour is that of its mirror reflection in daylight. They and ε are means over polarisations. The film is free-standing and has that mean ε, and the sunlight is AM1.5G. The sphere is far smaller than the wavelength, and a value for a range is a mean over photon energy. The dip is the lowest clear local minimum from 390 to 750 nm, and its place is only rough.", "The lowest plasmon is taken as the first energy at which ε₁ rises through zero with an ε₂ under 2, or under 5 if that zero is sharp. The strongest peak of energy loss can lie far higher. Over 8 eV ε₁ often grazes zero, so the plasmon can be many eV wide, and another zero could have counted. Its energy hasn't been tested against measurement."], "structure": {"cell": {"a": 12.655}, "sites": [["Y", "24e", 0.2864, 0, 0], ["Zn", "4a", 0, 0, 0], ["Zn", "24d", 0, 0.25, 0.25], ["Zn", "32f", 0.1254, 0.1254, 0.1254], ["Zn", "32f", 0.3276, 0.3276, 0.3276], ["P", "4b", 0.5, 0.5, 0.5]], "relaxed_in": "r²SCAN", "starting_structure": "a guess, made by putting other elements into another crystal's structure, and relaxing or resizing it with learned potentials"}, "values": {"unscreened_plasma_energy_of_free_electrons_eV": 3.3, "lowest_plasmon_eV": 13.23, "interband_onset_eV": null, "reflectance_percent": {"450 nm": 54, "550 nm": 58, "633 nm": 59, "650 nm": 58}, "permittivity_at_633_nm": {"ε1": -1.5, "ε2": 26}, "dip_in_reflectance": {"wavelength_nm": 480, "reflectance_percent": 53}, "interband_ε2": {"0.5 eV": 72, "0.75 eV": 44, "1 eV": 51, "1.25 eV": 43, "1.5 eV": 28, "2 eV": 26, "3 eV": 20, "5 eV": 6.2}, "plasmonic_quality_−ε1/ε2_at_633_nm": 0.06, "colour_CIELAB": {"L*": 81, "a*": 1, "b*": 4, "C*": 4}, "sunlight_absorbed_by_an_opaque_piece_percent": 38, "daylight_through_a_10_nm_film_percent": 20, "absorption_of_a_small_sphere_in_water_um2_per_um3": {"400 to 700 nm": 13, "700 to 1350 nm": 4.3}, "mean_interband_ε2_from_800_to_2500_nm": 46}, "ground_state": {"method": "r²SCAN", "program": "dft", "energy_above_hull_meV_per_atom": 0, "magnetic_order": "none"}, "notes_on_the_results": {"notes": ["The mean ε₁ first rises through zero at 0.80 eV, but with an ε₂ of 44 that is too damped to count as a plasmon. The lowest zero that is sharp, or has little loss, is the plasmon at 13.23 eV.", "The mean ε₂ of the transitions between bands is already over 1 at 0.3 eV, the lowest energy that is looked at, so no onset is given. A clear window, in which it stays under 1 just above the plasmon, is looked for only where the plasmon lies under 5 eV.", "The absorption of a small sphere of it in water has no strong, clear peak between 0.5 and 5 eV, but rises to 82 μm² per μm³ by 5 eV. The sphere's plasmon needs ε₁ near −3.5 and a small ε₂."]}, "run_times": {"this_property": ["r²SCAN single point with independent-particle optics (30 atoms, 5×5×5 k-mesh, 356 bands, k·p interpolation between the k-points): 1.9 min on 4 vCPUs (Intel Xeon)."]}}